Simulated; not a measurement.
{"formula": "RbFeMo2O8", "space_group": "P-3m1", "property": "the electronic and static permittivities, Born charges and optical vibrations at Γ", "method": {"name": "the dielectric response, starting from the crystal as relaxed in RPBE", "program": "our DFT code", "run_in": "RPBE", "as_run": ["Our DFT code calculated the response to a field and the vibrations at Γ by perturbation theory in RPBE, for the relaxed crystal, in its magnetic order and averaged over that order's domains."], "by_quantity": ["birefringence: RPBE, of the electrons alone, at long wavelengths; in size", "refractive index: RPBE, of the electrons alone, at long wavelengths"], "in_general": "Perturbation theory gives the electronic permittivity and, except in most magnets, the Born charges. Where it can't take the ground state's functional, another stands in. Harmonic vibrations give the ions' part. Against measurements, r²SCAN's electronic permittivity was typically 5% off (HSE06's 2%), at worst 31% high or 66% low, and the top frequency 3%. Across 120 crystals, r²SCAN's static permittivity was typically 4% off below 20, and 21% above. Our DFT code gives the electrons' response and force constants. A repeat uses VASP. Our own scripts take slopes where runs give only forces or Berry phases, impose symmetry and sum rules, find the modes, and apply Gonze and Lee's formulas.", "caveats": ["In our tests r²SCAN's ε∞ was 7% above measurement in GaAs, but 29% in Cu₂O, whose band edge has d states."]}, "notes": ["Our DFT code calculated the response to a field and the vibrations at Γ by perturbation theory in RPBE, for the relaxed crystal, in its magnetic order and averaged over that order's domains."], "caution": "Some of these results are doubtful; see the notes after them.", "structure": {"cell": {"a": 5.803, "c": 8.376}, "sites": [["Rb", "1a", 0, 0, 0], ["Fe", "1b", 0, 0, 0.5], ["Mo", "2d", "1/3", "2/3", 0.2906], ["O", "2d", "1/3", "2/3", 0.0826], ["O", "6i", 0.1633, 0.8367, 0.3565]], "relaxed_in": "RPBE", "starting_structure": "a calculated one from the Materials Project"}, "values": {"electronic_permittivity": 3.81, "static_permittivity": 15.4, "refractive_index": 1.951, "birefringence": 0.296, "lowest_optical_vibration_at_Γ_in_cm⁻¹": -11, "highest_vibration_at_Γ_without_the_longitudinal_shift_in_cm⁻¹": 917, "highest_vibration_at_Γ_with_the_longitudinal_shift_in_cm⁻¹": 918}, "notes_on_the_results": {"notes": ["Electronic permittivity ε∞, with the ions held: 4.18 in the plane of a and b and 3.06 along c, with a mean of 3.81. Well below the gap and above the vibrations, the mean gives a refractive index of 1.951, and the birefringence is 0.296, with the lower index for a field along c. In RPBE, whose gaps are usually too narrow, the least direct gap is only 1.34 eV, so the index and the figures that follow from it may be too large. In our tests r²SCAN's ε∞ was 7% above measurement in GaAs, but 29% in Cu₂O, whose band edge has d states.", "Born charges in e, as means over directions: Rb +1.31 (principal values +1.19, +1.19 and +1.55), Fe +5.55 (principal values +3.60, +6.53 and +6.53), Mo +4.34 (principal values +3.35, +4.84 and +4.84), O1 −1.29 (principal values −2.72, −0.58 and −0.58), O2 −2.16 (principal values −5.08, −0.78 and −0.62).", "Static permittivity, with the ions free and the cell held: 18.3 in the plane of a and b and 9.42 along c, with a mean of 15.4. Of the 11.6 that the ions add to the mean, 6.55 comes from the vibration at 171 cm⁻¹ (kinetic energy 78% Fe and 18% O), 1.67 from that at 50 cm⁻¹ (81% Rb) and 1.10 from that at 729 cm⁻¹ (77% O and 22% Mo). No mean frequency of the polar vibrations is given, since the lowest vibration came out imaginary.", "Optical vibrations at Γ, without the longitudinal shift, run from 11i to 917 cm⁻¹, and number 33. The lowest one's kinetic energy is 80% O and 20% Mo, and the highest one's 95% O. With the field that a long polar wave brings, the highest frequency in any direction is 918 cm⁻¹, and that vibration's kinetic energy is 88% O and 12% Mo.", "The lowest frequency is too near zero to tell whether the crystal would distort, since for such a vibration a real one under 29 cm⁻¹ can't be told from an imaginary one.", "By site, the lowest vibration's kinetic energy is 73% O2 and 20% Mo."], "on_the_method": {"caveats": ["In RPBE, whose gaps are usually too narrow, the least direct gap is only 1.34 eV, so the index and the figures that follow from it may be too large.", "No mean frequency of the polar vibrations is given, since the lowest vibration came out imaginary.", "The lowest frequency is too near zero to tell whether the crystal would distort, since for such a vibration a real one under 29 cm⁻¹ can't be told from an imaginary one."]}}, "run_times": {"this_calculation": ["Our DFT code, RPBE DFPT Γ-point phonons, permittivity and Born charges with their ground state (24 atoms, 48 k-points, 48-point k-mesh for the field's response in a reduced basis, spin-polarised): 35 min on 16 vCPUs (AMD EPYC)."]}}